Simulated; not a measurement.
{"formula": "Nb0.25Hf0.75B2", "space_group": "P6/mmm", "property": "random alloy", "of": {"alloy": "Nb1-xHfxB2", "x": 0.75}, "method": {"name": "r²SCAN on a special quasirandom cell of 60 atoms, at 0 K and without the entropy of mixing", "program": "The DFT code, and icet 4.0 for the arrangement", "known_error": "We have no test on such alloys, and in our tests on eight alloys of two metals, the mixing energy missed the measured or fitted one by 17 meV per atom on average, and by 48 in Cu–Au."}, "notes": ["Neither end member was found to have moments, and the cell was calculated without spin.", "The distances are means over each shared site's 12 nearest atoms.", "The formation energy is relative to hcp Hf, bcc Nb and α-rhombohedral B.", "Our list of phases has no other structure of this formula, so none was compared."], "structure": {"cell": {"a": 3.125, "c": 3.442}, "sites": [[{"Nb": 0.25, "Hf": 0.75}, "1a", 0, 0, 0], ["B", "2d", "1/3", "2/3", 0.5]], "relaxed_in": "r²SCAN", "starting_structure": "one between the relaxed NbB2 and HfB2, both begun in the structure of NbB2, which is a calculated one from the Materials Project"}, "values": {"mixing_energy_meV_per_atom": -1.1, "interaction_parameter_eV_per_shared_site": -0.017, "formation_energy_eV_per_atom": -0.992, "density_g_per_cm3": 10.19, "volume_Å3_per_atom": 9.71, "volume_above_vegards_law_percent": -0.1, "mean_nearest_neighbour_distances_Å": {"Nb–B": 2.49, "Hf–B": 2.49}}, "ground_state": {"method": "r²SCAN", "program": "dft", "energy_above_hull_meV_per_atom": 1}, "notes_on_the_results": {"notes": ["The mixing energy takes the end members on the cell's own k-points, and would be −1.2 meV per atom with them on their usual meshes. In our tests on small cells of metals, the k-points left errors of up to 4 meV per atom in the mixing energy.", "The structure is the supercell's average, in NbB2's symmetry, and the atoms lie up to 0.02 Å from its sites. A learned potential took the relaxation's first steps, and DFT finished it."]}, "run_times": {"this_property": ["r²SCAN single point, 10 runs (3 atoms): from 2 s (11×11×11 k-mesh, light settings) to 41 s (3,600 k-points) on 4 vCPUs (AMD EPYC), summing to 99 s.", "r²SCAN single point (60 atoms, 180 k-points): 4.5 min on 16 vCPUs (AMD EPYC).", "r²SCAN relaxation, 4 runs (3 atoms): from 4 s (1,584 k-points, 6 steps) to 21 s (8,379 k-points, 5 steps) on 4 vCPUs, summing to 46 s.", "r²SCAN relaxation (60 atoms, 80 k-points, 5 steps): 2.8 min on 16 vCPUs (AMD EPYC).", "r²SCAN single point with band energies, 2 runs (3 atoms): 6 s (2,028 k-points, bands at 540 k-points) and 11 s (1,617 k-points, bands at 500 k-points) on 4 vCPUs (AMD EPYC).", "The learned potential PET-MAD, first guess at the structure, which DFT may not use (3 atoms): 10 s on 4 vCPUs (Intel Xeon).", "The learned potential PET-MAD, relaxations of the shaken end members, with the choice of their supercell (60 atoms): 21 s on 4 vCPUs (Intel Xeon).", "icet and the learned potential PET-MAD, search for a special quasirandom structure, and its relaxation to start DFT from (60 atoms): 18 s on 4 vCPUs (Intel Xeon).", "Together these used 2.2 vCPU-hours.", "Its runs, timed or not, include those on its pure end members."]}}